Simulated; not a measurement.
{"formula": "Rh2Se3", "space_group": "R-3c", "property": "electric field gradients and quadrupole couplings", "method": {"name": "r²SCAN", "program": "dft", "known_error": "In our tests on 74 crystals, 83 quadrupole couplings of various elements lay typically 10% from the measured ones, and within 25% four times in five, though small ones can be far off."}, "notes": ["The gradients are for atoms at rest. Vzz is the tensor's principal value of largest size."], "caution": "Some of these results are doubtful; see the notes after them.", "values": {"sites": {"Rh": {"Vzz_1e21_V_per_m2": 1.39, "asymmetry": 0.0, "Vzz_axis": "along c"}, "Se": {"Vzz_1e21_V_per_m2": -11.6, "asymmetry": 0.28}}}, "structure": {"cell": {"a": 6.299, "c": 16.584}, "sites": [["Rh", "12c", 0, 0, 0.1502], ["Se", "18e", 0.3005, 0, 0.25]], "relaxed_in": "r²SCAN", "starting_structure": "a calculated one from the Alexandria database"}, "ground_state": {"method": "r²SCAN", "program": "dft", "energy_above_hull_meV_per_atom": 5, "magnetic_order": "none"}, "notes_on_the_results": {"notes": ["By Löwdin's projections, Rh's d orbitals hold 8.16 electrons, and dxy + dx²−y² − (dxz + dyz)/2 − dz² is +0.01, with z along the axis of Vzz. These counts move charge from anions to cations, so they compare only between sites with like neighbours, and to about 0.03 electron. A positive imbalance makes Vzz more positive, but uneven p orbitals, which aren't counted, often outweigh it.", "At Se, a coarser mesh of k-points may change the gradient by up to a quarter, or by 0.04 × 10²¹ V/m² where it is small.", "The remaining notes are on the crystal's structure and ground state.", "The crystal lies 5 meV per atom above another structure of this formula, one from the Materials Project in space group Pbcn.", "The ground state's bands, in r²SCAN, touch or overlap only slightly, and that functional can close a real gap."]}, "run_times": {"this_property": ["r²SCAN single point with electric field gradients, 2 runs (10 atoms): 10 s (1,024 k-points) and 13 s (13×13×13 k-mesh) on 16 vCPUs (AMD EPYC).", "r²SCAN single point (10 atoms, 448 k-points): 26 s on 4 vCPUs (AMD EPYC).", "Together these used 7.9 vCPU-minutes."]}}